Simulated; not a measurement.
{"formula": "InGeS3", "space_group": "C2/m", "property": "orbital make-up of the electronic states", "method": {"name": "r²SCAN+rVV10, with Löwdin's projections of the states", "program": "our DFT code", "known_error": "In our tests on 61 crystals, our DFT code and VASP agreed within 0.05 eV on a centre and 1 point on a share nine times in ten, but another choice of orbitals often changes a share by 10 to 60% of itself, and typically moves a centre by 0.1 eV, or by 0.3 for an early metal's d and 0.7 for a metal's p."}, "notes": ["Our DFT code projects the states on free atoms' orbitals, made orthogonal by Löwdin's method, and our own script averages over energy, so counts and shares are approximate.", "A shell's centre is the mean energy of the middle 80% of its filled states, over all its element's atoms, and its marks are the means around their 10% and 90% points. Its count includes its share of the bonds, so a formally empty shell has one too.", "Energies are from the valence-band top, and states are counted down to −17 eV. A shell may have gaps between its marks, so its centre is a mean and needn't be a level. Weight in a distant band can pull a mark far out, and the centre too.", "The shares of the highest filled and the lowest empty state are means over any states that are degenerate with them. Those within 0.3 eV can differ, since a flatter band nearby can outweigh that state.", "The rest of the states lies in shells that aren't named, such as most elements' outer s, or in no orbital, as between the atoms.", "These states are calculated without spin–orbit coupling, which would split In 5p."], "caution": "The crystal's structure or ground state is in some doubt; see the notes after the results.", "structure": {"cell": {"a": 12.357, "b": 3.628, "c": 10.1, "beta": 90.83}, "sites": [["In", "4i", 0.0955, 0, 0.4294], ["Ge", "4i", 0.3999, 0, 0.201], ["S", "4i", 0.1456, 0, 0.9227], ["S", "4i", 0.3097, 0, 0.3903], ["S", "4i", 0.4227, 0, 0.7581]], "relaxed_in": "r²SCAN+rVV10", "starting_structure": "a calculated one from the Alexandria database"}, "values": {"filled_shells": {"In 5s": {"electrons_per_atom": 1.1, "centre_eV": -5.29, "lower_mark_eV": -10.6, "upper_mark_eV": -0.8}, "In 5p": {"electrons_per_atom": 1.6, "centre_eV": null, "lower_mark_eV": null, "upper_mark_eV": -1.0}, "Ge 4s": {"electrons_per_atom": 1.2, "centre_eV": -10.56, "lower_mark_eV": -15.1, "upper_mark_eV": -6.9}, "Ge 4p": {"electrons_per_atom": 2.2, "centre_eV": null, "lower_mark_eV": null, "upper_mark_eV": -3.2}, "S 3p": {"electrons_per_atom": 4.5, "centre_eV": -3.1, "lower_mark_eV": -6.5, "upper_mark_eV": -1.1}}, "shares_within_0.3_eV_of_the_valence_band_top_percent": {"S 3p": 65, "In 5s": 15, "In 5p": 14, "Ge 4p": 1, "the rest": 4}, "shares_within_0.3_eV_of_the_conduction_band_bottom_percent": {"S 3p": 33, "Ge 4s": 27, "Ge 4p": 16, "In 5s": 3, "In 5p": 2, "the rest": 18}, "shares_of_the_highest_filled_state_percent": {"S 3p": 70, "In 5s": 17, "In 5p": 9, "Ge 4p": 1, "the rest": 3}, "shares_of_the_lowest_empty_state_percent": {"S 3p": 32, "Ge 4s": 28, "Ge 4p": 14, "In 5s": 5, "In 5p": 2, "the rest": 19}}, "ground_state": {"method": "r²SCAN+rVV10", "program": "our DFT code", "energy_above_hull_meV_per_atom": 87, "magnetic_order": "none"}, "notes_on_the_results": {"notes": ["Part of In 5p lies far down, among the s bands, which pull its lower mark down to −13.9 eV, and can pull its centre too, which comes out at −5.49 eV, so neither is given as a value.", "Part of Ge 4p lies far down, among the s bands, which pull its lower mark down to −13.5 eV, and can pull its centre too, which comes out at −6.74 eV, so neither is given as a value.", "The remaining notes are on the crystal's structure and ground state.", "The crystal lies 87 meV per atom above another structure of this formula, one from our own calculations in space group R-3.", "At its size, the gap in r²SCAN+rVV10 is typically 20 to 40% too narrow, by our tests, and can be under half the real one."]}, "run_times": {"this_property": ["Our DFT code, r²SCAN+rVV10 single point with density of states (10 atoms, 147 k-points, 1,536-point k-mesh for the density of states): 38 s on 16 vCPUs (AMD EPYC)."]}}